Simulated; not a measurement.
{"formula": "Sr8IrPd2", "space_group": "C2/m", "property": "plasma frequency and Fermi velocity", "method": {"name": "r²SCAN+rVV10", "program": "The DFT code and BoltzTraP2 26.3.1", "known_error": "In our tests on 28 metals, its plasma frequencies missed the measured ones by 13% in the median and were mostly too high, most of all in the magnets Fe and FeSn, at 1.7 and 2.6 times the measured."}, "notes": ["BoltzTraP2 interpolated the bands from 922 irreducible k-points. The sums over the Fermi surface are at 300 K, without spin–orbit coupling. The plasma frequency is Drude's, unscreened. All electrons are taken to have one mean free path λ, which isn't calculated. Correlations that make electrons heavier are left out."], "values": {"plasma_frequency_eV": 2.22, "rms_fermi_velocity_1e5_m_per_s": 3.83, "resistivity_times_mean_free_path_1e-16_ohm_m2": 41.7, "lowest_plasma_frequency_eV": 1.6, "highest_plasma_frequency_eV": 2.68, "resistivity_times_mean_free_path_along_best_axis_1e-16_ohm_m2": 32.0, "resistivity_times_mean_free_path_along_worst_axis_1e-16_ohm_m2": 62.8}, "structure": {"cell": {"a": 14.241, "b": 7.862, "c": 8.138, "beta": 90.14}, "sites": [["Sr", "4i", 0.1946, 0, 0.8846], ["Sr", "4i", 0.2875, 0, 0.3981], ["Sr", "8j", 0.0373, 0.2407, 0.2555], ["Ir", "2a", 0, 0, 0], ["Pd", "4i", 0.0963, 0, 0.5458]], "relaxed_in": "r²SCAN+rVV10", "starting_structure": "a calculated one from the Alexandria database"}, "ground_state": {"method": "r²SCAN+rVV10", "program": "dft", "energy_above_hull_meV_per_atom": 95, "magnetic_order": "none"}, "notes_on_the_results": {"notes": ["The plasma frequency is 2.68 eV at 8° from [101], 2.23 along b and 1.60 at 22° from c, with a root mean square of 2.22. On their own k-mesh, these sums have 0.53 states per eV and atom at the Fermi level.", "The resistivity times λ is 32.0 × 10⁻¹⁶ Ω m² at 6° from [101], 40.4 along b and 62.8 at 24° from c, with a harmonic mean of 41.7."]}, "run_times": {"this_property": ["r²SCAN+rVV10 single point with band energies, 7 runs (11 atoms, 120 k-points): from 18 s (bands at 53 k-points) to 2.4 min (bands at 922 k-points) on 16 vCPUs, summing to 5.6 min.", "BoltzTraP2, band interpolation and Boltzmann transport, 4 runs (11 atoms): from 3 s (6 bands, 53 irreducible k-points) to 5 s (7 bands, 922 irreducible k-points) on 4 vCPUs (Intel Xeon), summing to 14 s.", "Together these used 91 vCPU-minutes."]}}